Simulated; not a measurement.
{"title": "Bi in place of Si, by its depth in Si(001)-2×1, calculated in a cell of four dimers", "sort": "surface segregation", "process": "epitaxy on Si from the vapour, or its doping, pretreatment or contamination", "equation": "Bi (deep) + Si (shallow) → Bi (shallow) + Si (deep)", "surface": "Si(001)-2×1, calculated in a cell of four dimers: rows of dimers, four to a cell. It is clean.", "series": [{"series": "surface segregation, as the dopant changes (crystal: Si; face: (001)-2×1 in a cell of four dimers; cover: none)", "what_changes": "the dopant", "here": "Bi"}, {"series": "surface segregation, as the face changes (dopant: Bi; crystal: Si; cover: none)", "what_changes": "the face", "here": "(001)-2×1 in a cell of four dimers"}], "method": {"slab": "The slab has 14 atomic layers, and was built at the bulk's r²SCAN+rVV10 lattice constants. Its lowest two layers are held, as is the underside's ending of H. The top's reconstruction and cover were chosen, and weren't tested against others. The dopant was relaxed from the lattice's sites. No other form, such as an interstitial, was searched for. For this record DFT relaxed all but the 32 held atoms of the slab's 128 (BiSi₁₁₁H₁₆), in a periodic cell of 10.87 by 10.87 Å at 90° (1.18 nm²) that is 32.5 Å high.", "dft": "Plane-wave PAW DFT in our DFT code, with a cutoff of 510 eV (around which the plane waves fade out), a 2×2 mesh of k-points shifted from Γ by 0.5 and 0.5 of a step, Gaussian smearing of 0.02 eV and a dipole correction. Structures were converged on r²SCAN+rVV10's own forces, to 0.03 eV/Å unless a doubt says otherwise, by our optimiser, in which a learned potential only chooses the next point. Each energy is then a single point with a search for lower electronic states, magnetic ones included. The values in HSE06-D3(BJ), rev-vdW-DF2 and RPBE are such single points on r²SCAN+rVV10's structures, and not those methods' own minima or saddles. RPBE has no dispersion term, so can put a state that dispersion binds, as it does a large adsorbed molecule, far too high.", "search": "Each slab was relaxed by DFT from the built lattice, with no search for rebuilt forms, so a lower form may exist.", "warnings": "The optimiser's points go through the program's interface for dynamics, which can warn of a trajectory's energy whenever the search jumps to an unrelated structure. A real change of electronic state at a given structure shows against its single point, and is then listed as a doubt."}, "known_errors": ["This sort of step missed our check against measurements. Against 6 measured segregation enthalpies on Si(001) and Ge(001), r²SCAN+rVV10 was off by 0.29 eV on average (53% of their mean size), and too low in 4. On the same structures the error was 0.30 eV (53%) in HSE06-D3(BJ), 0.26 eV (47%) in rev-vdW-DF2, 0.28 eV (51%) in RPBE. Of 9 differences over 0.3 eV between those cases, r²SCAN+rVV10 had the right sign in 8, and was off by 0.39 eV (72%) on average. The references are all one laboratory's, from growth that may not have reached equilibrium, and no compound was checked.", "On our structures, mostly of non-metals, VASP's single points repeated 133 of r²SCAN+rVV10's barriers to 0.008 eV on average (1% of their mean size), and 159 reaction energies to 0.012 eV (1%). A finer k-mesh moved such values by under 0.01 eV on average (under 1%), and by 0.17 eV at most.", "Segregation energies can depend more on the k-mesh than that average, where the dopant gives a carrier. A dopant can also give its carrier to the surface's own states, and its energy then needn't have levelled off by the deep reference's layer.", "Energies are electronic ones, extrapolated to no smearing, with no zero-point, thermal or entropy terms and no spin–orbit coupling. They hold for this slab and coverage, and the slab's size wasn't varied for this case."], "doubts": ["Some of these results are doubtful; see the notes after them."], "values": [{"quantity": "segregation energy to the top atomic layer", "definition": "The neutral slab's energy with the Bi atom there, less that with it in the ninth atomic layer, so it's negative where the shallower site is favoured. There is one Bi atom to 118 Å² of the face, so neither state is the dilute bulk's.", "eV": {"r²SCAN+rVV10": -2.28, "HSE06-D3(BJ)": -2.12, "rev-vdW-DF2": -2.21, "RPBE": -2.25}, "agreement": "The slab's 3 methods with dispersion agree on the sign, and span 0.16 eV, or 7% of r²SCAN+rVV10's value. RPBE, without dispersion, has the same sign as r²SCAN+rVV10."}, {"quantity": "segregation energy to the second atomic layer", "definition": "As for the value before, at this site.", "eV": {"r²SCAN+rVV10": -0.76, "HSE06-D3(BJ)": -0.68, "rev-vdW-DF2": -0.8, "RPBE": -0.81}, "agreement": "The slab's 3 methods with dispersion agree on the sign, and span 0.12 eV, or 16% of r²SCAN+rVV10's value. RPBE, without dispersion, has the same sign as r²SCAN+rVV10."}, {"quantity": "segregation energy to the third atomic layer (between the dimer rows)", "definition": "As for the value before, at this site.", "eV": {"r²SCAN+rVV10": -0.62, "HSE06-D3(BJ)": -0.59, "rev-vdW-DF2": -0.59, "RPBE": -0.62}, "agreement": "The slab's 3 methods with dispersion agree on the sign, and span 0.03 eV, or 5% of r²SCAN+rVV10's value. RPBE, without dispersion, has the same sign as r²SCAN+rVV10."}, {"quantity": "segregation energy to the third atomic layer (under a dimer row)", "definition": "As for the value before, at this site.", "eV": {"r²SCAN+rVV10": -0.35, "HSE06-D3(BJ)": -0.21, "rev-vdW-DF2": -0.36, "RPBE": -0.34}, "agreement": "The slab's 3 methods with dispersion agree on the sign, and span 0.15 eV, or 43% of r²SCAN+rVV10's value. RPBE, without dispersion, has the same sign as r²SCAN+rVV10."}, {"quantity": "segregation energy to the fourth atomic layer (between the dimer rows)", "definition": "As for the value before, at this site.", "eV": {"r²SCAN+rVV10": -0.54, "HSE06-D3(BJ)": -0.54, "rev-vdW-DF2": -0.51, "RPBE": -0.52}, "agreement": "The slab's 3 methods with dispersion agree on the sign, and span 0.03 eV, or 6% of r²SCAN+rVV10's value. RPBE, without dispersion, has the same sign as r²SCAN+rVV10."}, {"quantity": "segregation energy to the fourth atomic layer (under a dimer row)", "definition": "As for the value before, at this site.", "eV": {"r²SCAN+rVV10": -0.44, "HSE06-D3(BJ)": -0.34, "rev-vdW-DF2": -0.4, "RPBE": -0.42}, "agreement": "The slab's 3 methods with dispersion agree on the sign, and span 0.10 eV, or 23% of r²SCAN+rVV10's value. RPBE, without dispersion, has the same sign as r²SCAN+rVV10."}, {"quantity": "segregation energy to the sixth atomic layer", "definition": "As for the value before, at this site.", "eV": {"r²SCAN+rVV10": -0.23, "HSE06-D3(BJ)": -0.24, "rev-vdW-DF2": -0.22, "RPBE": -0.23}, "agreement": "The slab's 3 methods with dispersion agree on the sign, and span 0.02 eV, or 9% of r²SCAN+rVV10's value. RPBE, without dispersion, has the same sign as r²SCAN+rVV10."}], "notes": ["HSE06-D3(BJ)'s values are less sure, since the program warned of the state “Bi in the top atomic layer”, the state “Bi in the second atomic layer”, the state “Bi in the third atomic layer (between the dimer rows)”, the state “Bi in the third atomic layer (under a dimer row)”, the state “Bi in the fourth atomic layer (between the dimer rows)”, the state “Bi in the fourth atomic layer (under a dimer row)”, the state “Bi in the sixth atomic layer” and the state “Bi in the ninth atomic layer” (dispersion reference change).", "In HSE06-D3(BJ) the total moment of 8 of the states doesn't fit the number of electrons, since levels are partly filled over the k-points. A state with a gap may lie lower in that method."], "states": {"about": "All of these are r²SCAN+rVV10's, unless a key names another method. An atom's number is its place in the cell, and a bonded neighbour is any atom within about 1.3 times the sum of the covalent radii, which at a saddle can be a mere contact. Bader's charges are left out where their basins were doubtful, and on a slab with covalent bonds between like atoms, where their signs can mislead. Löwdin's are on another scale, and are too positive by the electrons that their orbitals miss, as their mean shows. A slab's gap and edges are those of the whole thin slab at its k-points, surface states and underside included, so they aren't the material's own. Those points omit Γ, so they can overstate even the slab's gap, and serve only to compare states. The dipole is the whole cell's, and is positive where its positive end is on top.", "each": [{"state": "Bi in the top atomic layer", "formula": "BiSi₁₁₁H₁₆", "forms_relaxed_by_dft": 2, "bonded_neighbours_Å": {"Bi6": "Si8 2.69, Si12 2.71, Si13 2.71"}, "loewdin_charges_e": {"Bi6": 0.2, "mean of all atoms": 0.04}, "gap_eV": {"r²SCAN+rVV10": 0.0, "HSE06-D3(BJ)": 0.0}, "dipole_e_Å": 0.01, "positions_Å": "Bi6 5.86 5.86 25.04; Si8 7.64 7.64 24.07; Si12 6.87 4.12 23.24; Si13 4.12 6.87 23.24"}, {"state": "Bi in the second atomic layer", "formula": "BiSi₁₁₁H₁₆", "forms_relaxed_by_dft": 2, "bonded_neighbours_Å": {"Bi12": "Si6 2.62, Si20 2.68, Si22 2.70, Si4 2.73"}, "loewdin_charges_e": {"Bi12": 0.29, "mean of all atoms": 0.04}, "gap_eV": {"r²SCAN+rVV10": 0.0, "HSE06-D3(BJ)": 0.0}, "dipole_e_Å": -0.17, "positions_Å": "Si4 8.96 3.05 25.04; Si6 6.10 6.45 24.08; Bi12 6.85 3.99 23.57; Si20 5.28 2.57 21.92; Si22 8.21 5.48 21.78"}, {"state": "Bi in the third atomic layer (between the dimer rows)", "formula": "BiSi₁₁₁H₁₆", "forms_relaxed_by_dft": 2, "bonded_neighbours_Å": {"Bi20": "Si12 2.66, Si9 2.66, Si26 2.66, Si27 2.66"}, "loewdin_charges_e": {"Bi20": 0.31, "mean of all atoms": 0.04}, "gap_eV": {"r²SCAN+rVV10": 0.0, "HSE06-D3(BJ)": 0.0}, "dipole_e_Å": -0.25, "positions_Å": "Si9 3.72 1.19 23.52; Si12 7.15 4.25 23.52; Bi20 5.44 2.72 22.19; Si26 6.90 1.23 20.55; Si27 3.98 4.21 20.55"}, {"state": "Bi in the third atomic layer (under a dimer row)", "formula": "BiSi₁₁₁H₁₆", "forms_relaxed_by_dft": 2, "bonded_neighbours_Å": {"Bi22": "Si28 2.62, Si30 2.62, Si12 2.69, Si14 2.69, Si5 3.18, Si6 3.18"}, "loewdin_charges_e": {"Bi22": 0.38, "mean of all atoms": 0.04}, "gap_eV": {"r²SCAN+rVV10": 0.0, "HSE06-D3(BJ)": 0.0}, "dipole_e_Å": -0.26, "positions_Å": "Si5 10.20 4.77 24.12; Si6 6.10 6.10 24.12; Si12 6.81 3.97 23.59; Si14 9.50 6.91 23.59; Bi22 8.15 5.44 21.78; Si28 9.67 3.88 20.31; Si30 6.64 6.99 20.31"}, {"state": "Bi in the fourth atomic layer (between the dimer rows)", "formula": "BiSi₁₁₁H₁₆", "forms_relaxed_by_dft": 2, "bonded_neighbours_Å": {"Bi27": "Si38 2.64, Si20 2.65, Si21 2.65, Si35 2.66"}, "loewdin_charges_e": {"Bi27": 0.31, "mean of all atoms": 0.04}, "gap_eV": {"r²SCAN+rVV10": 0.0, "HSE06-D3(BJ)": 0.0}, "dipole_e_Å": -0.33, "positions_Å": "Si20 5.59 2.55 22.27; Si21 2.55 5.59 22.27; Bi27 4.10 4.10 20.72; Si35 2.63 2.63 19.07; Si38 5.55 5.56 19.06"}, {"state": "Bi in the fourth atomic layer (under a dimer row)", "formula": "BiSi₁₁₁H₁₆", "forms_relaxed_by_dft": 2, "bonded_neighbours_Å": {"Bi30": "Si40 2.60, Si38 2.63, Si22 2.67, Si24 2.67"}, "loewdin_charges_e": {"Bi30": 0.24, "mean of all atoms": 0.04}, "gap_eV": {"r²SCAN+rVV10": 0.0, "HSE06-D3(BJ)": 0.0}, "dipole_e_Å": -0.28, "positions_Å": "Si22 8.37 5.21 22.06; Si24 5.21 8.38 22.06; Bi30 6.83 6.84 20.60; Si38 5.30 5.30 19.11; Si40 8.34 8.34 19.10"}, {"state": "Bi in the sixth atomic layer", "formula": "BiSi₁₁₁H₁₆", "forms_relaxed_by_dft": 2, "bonded_neighbours_Å": {"Bi44": "Si52 2.61, Si38 2.62, Si36 2.62, Si54 2.63"}, "loewdin_charges_e": {"Bi44": 0.31, "mean of all atoms": 0.04}, "gap_eV": {"r²SCAN+rVV10": 0.0, "HSE06-D3(BJ)": 0.0}, "dipole_e_Å": -0.52, "positions_Å": "Si36 8.26 2.51 19.41; Si38 5.26 5.58 19.41; Bi44 6.76 4.05 17.90; Si52 5.29 2.57 16.32; Si54 8.30 5.58 16.40"}, {"state": "Bi in the ninth atomic layer", "formula": "BiSi₁₁₁H₁₆", "forms_relaxed_by_dft": 2, "bonded_neighbours_Å": {"Bi70": "Si59 2.62, Si77 2.62, Si76 2.62, Si62 2.63"}, "loewdin_charges_e": {"Bi70": 0.3, "mean of all atoms": 0.04}, "gap_eV": {"r²SCAN+rVV10": 0.0, "HSE06-D3(BJ)": 0.0}, "dipole_e_Å": -0.76, "positions_Å": "Si59 3.93 3.93 15.30; Si62 6.96 6.96 15.36; Bi70 5.45 5.45 13.82; Si76 6.94 3.94 12.29; Si77 3.94 6.94 12.29"}]}, "notes_on_the_results": {"doubts": ["The slab is bonded otherwise in the state “Bi in the third atomic layer (under a dimer row)” than in “Bi in the ninth atomic layer” (Si5–Bi22 and Si6–Bi22 formed), so the energy between them includes that rebuilding.", "The slab is bonded otherwise in the state “Bi in the fourth atomic layer (under a dimer row)” than in “Bi in the ninth atomic layer” (Si2–Si24 and Si5–Si22 formed), so the energy between them includes that rebuilding."]}, "run_times": ["r²SCAN+rVV10 relaxation in our DFT code, with the learned potential PET-MAD choosing the steps, 16 runs (128 atoms): 276 to 2,278 s each on 16 vCPUs (AMD EPYC, Intel Xeon).", "r²SCAN+rVV10 single point in our DFT code, with a search for lower electronic states, 16 runs (128 atoms): 130 to 557 s each on 16 vCPUs (AMD EPYC, AMD EPYC 9755, Intel Xeon).", "rev-vdW-DF2 single point in our DFT code, with a search for lower electronic states, 8 runs (128 atoms): 80 to 541 s each on 16 vCPUs (AMD EPYC, Intel Xeon).", "RPBE single point in our DFT code, with a search for lower electronic states, 8 runs (128 atoms): 68 to 155 s each on 16 vCPUs (AMD EPYC, Intel Xeon).", "HSE06-D3(BJ) single point in our DFT code, with a search for lower electronic states, 8 runs (128 atoms): 483 to 976 s each on 16 vCPUs (AMD EPYC, Intel Xeon, Intel Xeon 6975P-C)."]}